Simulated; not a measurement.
{"formula": "BaMnP2Se8", "space_group": "P-3", "property": "magnetic moments under pressure", "method": {"name": "r²SCAN+rVV10, from cells of slightly less and more volume with the shape and atoms relaxed, at 0 K", "program": "dft", "known_error": "In our tests of r²SCAN on three strongly magnetic metals, the net moment's fall with pressure was within 12% of the measured one in two of them, but three times too small in YFe₂, and in 29 crystals whose d ln m/d ln V was 1 or more, another meta-GGA found no magnetic order in half, and typically differed by a factor of two in the rest."}, "notes": ["The remaining notes are on the crystal's structure and ground state.", "r²SCAN+rVV10 can give a metal moments that are too large, or that the real one lacks, and can choose the wrong order."], "caution": "The crystal's structure or ground state is in some doubt; see the notes after the results.", "values": {"log_moment_slope_with_log_volume": 0.66, "hydrostatic_bulk_modulus_GPa": 34.6}, "structure": {"cell": {"a": 6.172, "c": 8.914}, "sites": [["Ba", "1a", 0, 0, 0], ["Mn", "1b", 0, 0, 0.5], ["P", "2d", "1/3", "2/3", 0.2666], ["Se", "2d", "1/3", "2/3", 0.0244], ["Se", "6g", 0.0184, 0.3299, 0.6697]], "relaxed_in": "r²SCAN+rVV10", "starting_structure": "a calculated one from the Alexandria database"}, "ground_state": {"method": "r²SCAN+rVV10", "program": "dft", "energy_above_hull_meV_per_atom": 104, "magnetic_order": "ferromagnetic", "kind_of_order_is_decided_in_this_method": false}, "notes_on_the_results": {"notes": ["With 2% less and more volume (steps of 0.02 in ln V), and the shape and atoms relaxed, in the same magnetic order, the pressure changes by +0.73 and −0.65 GPa, which is a bulk modulus of 34.6 GPa. Each 1% of volume changes a by 0.28% and c by 0.43%.", "The integral of the spin density's size, which is 0.37 μB per atom, changes by −1.29% when squeezed and by +1.33% when stretched, so d ln m/d ln V is 0.66. The net moment doesn't change.", "The remaining notes are on the crystal's structure and ground state.", "The magnetic order is undecided, since the lowest states are too close to rank with confidence.", "The ground state's bands, in r²SCAN+rVV10, touch or overlap only slightly, and that functional can close a real gap."]}, "run_times": {"this_property": ["r²SCAN+rVV10 relaxation in a fixed cell, 5 runs (12 atoms, 384 k-points, spin-polarised): from 27 s (1 step) to 69 s (5 steps) on 16 vCPUs, summing to 3.9 min."]}}